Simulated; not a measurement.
{"formula": "Zr6FeP2", "space_group": "P-62m", "property": "altermagnetism and spin splitting", "method": {"name": "r²SCAN", "program": "dft", "known_error": "Its classing of a given order agreed with a second analysis for all 137 antiferromagnets in our tests, so it is as sure as the calculated order and structure."}, "notes": ["The remaining notes are on the crystal's structure and ground state.", "r²SCAN puts the magnetic metals Cr, Fe and Co too low in energy beside many of their compounds, so one that has been made can seem unstable, most of all where that element is among its competing phases.", "r²SCAN can give a metal moments that are too large, or that the real one lacks, and can choose the wrong order."], "structure": {"cell": {"a": 7.329, "c": 3.626}, "sites": [["Zr", "3f", 0.4191, 0, 0], ["Zr", "3g", 0.7501, 0, 0.5], ["Fe", "1a", 0, 0, 0], ["P", "2d", "1/3", "2/3", 0.5]], "relaxed_in": "r²SCAN", "starting_structure": "a calculated one from the Alexandria database"}, "values": {"is_altermagnet": false, "largest_spin_moment_within_a_sphere_μB": 1.78}, "ground_state": {"method": "r²SCAN", "program": "dft", "energy_above_hull_meV_per_atom": 88, "magnetic_order": "antiferromagnetic"}, "notes_on_the_results": {"notes": ["In the calculated order, spins are parallel out to 7.25 Å, and opposed in 2/3 of the Fe–Fe pairs at 7.33 Å and in 2/3 at 8.18 Å. The real crystal's pattern can be another.", "It isn't an altermagnet, since a translation takes one spin's atoms to the other's, which makes the two spins' bands the same at every k-point. None of the orders that were searched is one."]}}